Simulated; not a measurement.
{"formula": "SrAgSbSe3", "space_group": "P2_1/m", "property": "relaxed structure and formation energy", "method": {"name": "r²SCAN+rVV10", "program": "dft", "known_error": "On compounds with a large volume per atom in our tests, it missed measured formation enthalpies by 0.06 eV per atom and volumes by 1.7% on average. Its competing phases and elements may have used one too. Put on one zero, their energies agreed within 0.13 meV per atom in nine of ten, but about one magnetic run in fifty ended in another state."}, "notes": ["A learned potential took the relaxation's first steps, and DFT finished it. No distortion of lower symmetry was looked for, except any that an order of spins or orbitals brings, so the crystal may be unstable against one.", "The values with spin–orbit coupling rest on a further run, with no atom moved. All the others leave it out.", "The hull is built from a list of measured and predicted phases of these elements, in the same method. Most of those were relaxed by a learned potential and then loosely by DFT, which in a few left the potential's cell as it was.", "In our tests the cohesive energies of 22 transition metals missed by 0.4 eV per atom on average, and a compound carries its elements' errors in proportion.", "A label such as Se1 counts that element's sites, in the structure's order.", "Our list of phases has no other structure of this formula, so none was compared.", "r²SCAN+rVV10 puts Cu's and Ag's filled d levels too high, so such a compound's gap is typically 0.6 to 1.1 eV too narrow, and can close."], "structure": {"cell": {"a": 8.382, "b": 4.177, "c": 9.255, "beta": 104.38}, "sites": [["Ag", "2e", 0.0869, 0.25, 0.0869], ["Sr", "2e", 0.1999, 0.25, 0.7532], ["Sb", "2e", 0.6779, 0.25, 0.6513], ["Se", "2e", 0.0975, 0.25, 0.3834], ["Se", "2e", 0.5631, 0.25, 0.3448], ["Se", "2e", 0.7409, 0.25, 0.9867]], "relaxed_in": "r²SCAN+rVV10", "before_relaxation": {"source": "a calculated one from the Alexandria database", "space_group": "P2_1/m", "cell": {"a": 8.555, "b": 4.218, "c": 9.321, "beta": 103.43}, "sites": [["Ag", "2e", 0.0865, 0.25, 0.0893], ["Sr", "2e", 0.1935, 0.25, 0.7516], ["Sb", "2e", 0.675, 0.25, 0.6514], ["Se", "2e", 0.1028, 0.25, 0.386], ["Se", "2e", 0.5651, 0.25, 0.3456], ["Se", "2e", 0.7463, 0.25, 0.989]]}}, "values": {"formation_energy_eV_per_atom": -0.899, "energy_above_hull_meV_per_atom": 56, "cohesive_energy_eV_per_atom": 3.57, "band_gap_eV": 0.9, "gap_is_direct": false, "least_direct_gap_eV": 1.0, "density_g_per_cm3": 5.86, "volume_Å3_per_atom": 26.16, "magnetic_order": "none", "formation_energy_with_spin_orbit_eV_per_atom": -0.894, "band_gap_with_spin_orbit_eV": 0.82, "least_direct_gap_with_spin_orbit_eV": 0.92, "dimensions_of_bonding": 3, "is_polar": false, "nearest_neighbours_Å": {"Ag–Se": 2.72, "Sb–Se": 2.76, "Sr–Se": 3.13}, "neighbours": {"Ag": "4 Se (3 at 2.72 and 1 at 2.82 Å), 2 Ag at 2.81 Å, 2 Sb at 3.43 Å and 1 Sr at 3.45 Å [AgSe₄ tetrahedron, angles 96 to 119°]", "Sr": "7 Se at 3.13 to 3.32 Å and 1 Ag at 3.45 Å", "Sb": "6 Se at 2.76 to 3.02 Å and 2 Ag at 3.43 Å [SbSe₆ octahedron, angles 86 to 99°]", "Se1": "1 Ag at 2.72 Å, 2 Sb at 2.88 Å and 3 Sr (2 at 3.26 and 1 at 3.32 Å)", "Se2": "3 Sb (1 at 2.76 and 2 at 2.91 Å) and 2 Sr at 3.17 Å", "Se3": "3 Ag (2 at 2.72 and 1 at 2.82 Å), 1 Sb at 3.02 Å and 2 Sr at 3.13 Å"}, "lowest_mixture_of_other_formulas": [{"formula": "Sr3Sb4Se9", "space_group": "Pna2_1", "share_of_atoms": 0.667, "formation_energy_eV_per_atom": -1.088, "structure_is_by_analogy": true}, {"formula": "Ag2Se", "space_group": "P2_12_12_1", "share_of_atoms": 0.25, "formation_energy_eV_per_atom": -0.125, "structure_is_from": "the Materials Project"}, {"formula": "SrSe", "space_group": "Fm-3m", "share_of_atoms": 0.083, "formation_energy_eV_per_atom": -2.388, "structure_is_from": "the Materials Project"}], "energy_above_that_mixture_meV_per_atom": 56}, "notes_on_the_results": {"notes": ["Through its 4 Se, Ag shares edges with 2 Ag, 3 Sr and 2 Sb, and corners with 2 Ag (Ag–Se–Ag 100°), 3 Sr and 1 Sb. Through its 7 Se, Sr shares faces with 2 Sr, edges with 3 Ag, 2 Sr and 4 Sb, and corners with 3 Ag and 6 Sb. Through its 6 Se, Sb shares edges with 2 Ag, 4 Sr and 4 Sb, and corners with 1 Ag and 6 Sr.", "The formation energy is relative to fcc Ag, fcc Sr (ferromagnetic in r²SCAN+rVV10, unlike the real metal; the moments lower that metal by about 8 meV per Sr atom), rhombohedral Sb and trigonal Se.", "No moments survive from a start with parallel spins.", "The band gap is indirect, from Γ to the zone-boundary point k = (0.5, 0, −0.5). The least direct gap lies at the zone-boundary point k = (0.5, 0, −0.5). Here k is in the reciprocal axes of the conventional cell."]}, "run_times": {"relaxation_and_ground_state": ["The learned potential PET-MAD, first guess at the structure, which DFT may not use (12 atoms): 12 s on 4 vCPUs (AMD EPYC).", "r²SCAN+rVV10 single point, 2 runs (12 atoms): 13 s (36 k-points) and 23 s (30 k-points, spin-polarised) on 4 vCPUs (AMD EPYC).", "r²SCAN+rVV10 single point, 2 runs (12 atoms): 12 s (144 k-points) and 12 s (140 k-points) on 16 vCPUs (AMD EPYC).", "r²SCAN+rVV10 relaxation (12 atoms, 60 k-points, 8 steps): 17 s on 16 vCPUs (AMD EPYC).", "r²SCAN+rVV10 single point with band energies, 2 runs (12 atoms, 72 k-points): 10 s (bands at 16 k-points) and 21 s (bands at 142 k-points) on 16 vCPUs (AMD EPYC).", "r²SCAN+rVV10+SOC single point with band energies (12 atoms, 36 k-points, bands at 11 k-points): 17 s on 16 vCPUs (AMD EPYC).", "Together these used 27 vCPU-minutes."]}}